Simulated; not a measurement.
{"formula": "K2Pa2Te5", "space_group": "Cmce", "property": "band gap", "method": {"name": "HSE06, without phonons or spin–orbit coupling", "program": "dft", "known_error": "We have no test on such magnets, and in our tests on four magnetic dioxides of actinides HSE06 missed the measured gap by 0.3 eV on average."}, "notes": ["Spin–orbit coupling, which is left out, splits the 5f bands of protactinium, and may change this gap markedly.", "HSE06 with spin–orbit coupling isn't set up here for magnets.", "The remaining notes are on the crystal's structure and ground state.", "Few compounds of Pa have been made, so a missing competing phase is likelier than usual.", "A partly filled 5f shell has several states in r²SCAN, and a calculation can end in one that is up to 0.1 eV per atom above the lowest, with another gap and another ranking of the magnetic orders.", "r²SCAN+rVV10 can choose the wrong magnetic order, or give one to a crystal that really has none."], "caution": "The crystal's structure or ground state is in some doubt; see the notes after the results.", "values": {"band_gap_eV": 0.51, "gap_type": "direct", "valence_top_at": "Γ", "conduction_bottom_at": "Γ", "least_direct_gap_eV": 0.51, "band_gap_with_spin_orbit_eV": null}, "structure": {"cell": {"a": 16.935, "b": 8.509, "c": 8.473}, "sites": [["K", "8d", 0.204, 0, 0], ["Pa", "8f", 0, 0.1457, 0.3423], ["Te", "4a", 0, 0, 0], ["Te", "16g", 0.1184, 0.1499, 0.6471]], "relaxed_in": "r²SCAN+rVV10", "starting_structure": "a calculated one from the Alexandria database"}, "ground_state": {"method": "r²SCAN+rVV10", "program": "dft", "energy_above_hull_meV_per_atom": 2, "band_gap_eV": 0.12, "band_gap_with_spin_orbit_eV": 0.0, "magnetic_order": "ferromagnetic", "kind_of_order_is_decided_in_this_method": false}, "notes_on_the_results": {"notes": ["Both edges belong to the majority spin.", "The remaining notes are on the crystal's structure and ground state.", "The ground state's moments on protactinium are the spins alone, without the orbital moments that spin–orbit coupling brings. The real moments on protactinium, and their order, may be quite different, or they may vanish.", "The magnetic order is undecided, since the lowest states are too close to rank with confidence."]}, "run_times": {"this_property": ["HSE06 single point with band energies, 3 runs (18 atoms, 3×3×3 k-mesh, bands at 5 k-points, spin-polarised): 8.8 to 16 min each on 32 vCPUs (Intel Xeon), summing to 37 min.", "PBEsol+U single point, 2 runs (18 atoms, 6 k-points, spin-polarised): 34 to 76 s each on 4 vCPUs (Intel Xeon).", "PBEsol+U search for the lowest filling of the orbitals (18 atoms, 6 k-points, spin-polarised, light settings): 63 s on 4 vCPUs (Intel Xeon).", "Together these used 20 vCPU-hours."]}}